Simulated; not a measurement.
{"formula": "Ce2O3", "space_group": "P-3m1", "property": "orbital make-up of the electronic states", "method": {"name": "r²SCAN+U (U = 1 eV on Ce), with Löwdin's projections of the states", "program": "dft", "known_error": "We haven't tested it with a U on an f shell, and without a U another choice of orbitals often changes a share by 10 to 60% of itself, and typically moves a centre by 0.1 eV, or by 0.3 for an early metal's d and 0.7 for a metal's p."}, "notes": ["The DFT code projects the states on free atoms' orbitals, made orthogonal by Löwdin's method, and our own script averages over energy, so counts and shares are approximate.", "A shell's centre is the mean energy of the middle 80% of its filled states, over all its element's atoms, and its marks are the means around their 10% and 90% points. Its count includes its share of the bonds, so a formally empty shell has one too.", "What a shell has below the lowest energy that is counted, as in the 2s bands of N, O and F, is left out, so its count can be short.", "Energies are from the valence-band top, and states are counted down to −12 eV. A shell may have gaps between its marks, so its centre is a mean and needn't be a level. Weight in a distant band can pull a mark far out, and the centre too.", "The U lowers the filled states of the shell that it acts on and raises the empty ones, so these figures depend on its size.", "The shares of the highest filled and the lowest empty state are means over any states that are degenerate with them. Those within 0.3 eV can differ, since a flatter band nearby can outweigh that state.", "The rest of the states lies in shells that aren't named, such as most elements' outer s, or in no orbital, as between the atoms. Most metals' empty p shells aren't projected on, so their neighbours' counts and shares take in part of that weight.", "The d shell of Ce is wide enough to take in part of the neighbours' states, so its weight in the filled states can be too high.", "These states are calculated without spin–orbit coupling, which would split Ce 4f.", "The remaining notes are on the crystal's structure and ground state.", "A real form can lie above another if it is made at high pressure or temperature. DFT can also misrank two forms, as r²SCAN puts rutile above anatase, and hcp Co above bcc.", "In our tests on UO₂, CeO₂ and CeF₃, the gap in r²SCAN+U was about 1 to 3 eV too narrow (against the measured gaps in Chen and Kaltsoyannis, J. Phys. Chem. C 126, 11426, 2022; Lukens et al., Chemical Science, 2023; and Itoh et al., Journal of Luminescence, 2009).", "r²SCAN+U can choose the wrong magnetic order, or give one to a crystal that really has none."], "caution": "The crystal's structure or ground state is in some doubt; see the notes after the results.", "values": {"filled_shells": {"Ce 5d": {"electrons_per_atom": 1.2, "centre_eV": -4.7, "lower_mark_eV": -5.4, "upper_mark_eV": -3.5}, "Ce 4f": {"electrons_per_atom": 1.2, "centre_eV": -0.44, "lower_mark_eV": -3.8, "upper_mark_eV": 0.0}, "O 2p": {"electrons_per_atom": 4.8, "centre_eV": -4.12, "lower_mark_eV": -5.2, "upper_mark_eV": -3.2}}, "shares_within_0.3_eV_of_the_valence_band_top_percent": {"Ce 4f": 96, "O 2p": 2, "Ce 5d": 1, "the rest": 1}, "shares_within_0.3_eV_of_the_conduction_band_bottom_percent": {"Ce 4f": 51, "Ce 5d": 42, "O 2p": 6, "the rest": 2}, "shares_of_the_highest_filled_state_percent": {"Ce 4f": 98, "Ce 5d": 1, "O 2p": 1}, "shares_of_the_lowest_empty_state_percent": {"Ce 5d": 58, "Ce 4f": 35, "O 2p": 6, "the rest": 1}}, "structure": {"cell": {"a": 3.877, "c": 6.091}, "sites": [["Ce", "2d", "1/3", "2/3", 0.2458], ["O", "1a", 0, 0, 0], ["O", "2d", "1/3", "2/3", 0.6457]], "relaxed_in": "r²SCAN+U (U = 1 eV on Ce)", "starting_structure": "a calculated one from the Materials Project"}, "ground_state": {"method": "r²SCAN+U", "program": "dft", "energy_above_hull_meV_per_atom": 24, "magnetic_order": "antiferromagnetic"}, "notes_on_the_results": {"notes": ["The remaining notes are on the crystal's structure and ground state.", "The crystal lies 24 meV per atom above another structure of this formula, one from the Materials Project in space group Ia-3.", "The electrons with a U may settle in several states, and this is the lowest that a search found in this cell."]}, "run_times": {"this_property": ["r²SCAN+U single point with density of states (5 atoms, 256 k-points, 2,601-point k-mesh for the density of states, spin-polarised): 17 s on 16 vCPUs (AMD EPYC)."]}}